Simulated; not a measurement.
{"material": "Au(111) on BaF₂(110) (fluorite structure)", "family": "metal films on oxides and halides", "design": {"metal": "Au(111)", "substrate": "BaF2(110)"}, "interface": "Au(111) on BaF₂(110) (fluorite structure)", "metal_structure": "fcc", "model": "A clean film on a clean face, at 0 K. It is strained to a common cell with at least six of its atoms to a layer, and never to a smaller one or a multiple of that, even where the two lattices match, so it usually meets the face at many different sites. The work of adhesion is the work to part them, or twice the metal's surface energy if that is less. The contact angle follows from it by the Young–Dupré equation.", "method": "r²SCAN+rVV10 with PAW at 450 eV, in the DFT code. The learned potential PET-MAD searched for the face's reconstruction and the film's placing, and DFT relaxed the lowest that it found, with the ceramic's lower half held and the film's outer layers rigid. There is no dipole correction. Each material's crystal and surface energy, and an insulator's band edges, were calculated once beforehand, and aren't among this design's timed runs.", "check_against_measurements": {"summary": "The work of adhesion was compared with published wetting, mostly read at second hand (Harding 1970, Ogino 1973, Li 1992, Gladkikh 2015, and others). Nearly all is of liquid drops, whose works were divided by 0.78, the median ratio of the liquids' measured tensions to the calculated surface energies. On 46 pairs, changes were 0.73 J/m² off, against 0.84 for predicting none, but changes of substrate alone were no better than predicting none, and Fe, Co and Ni on silica came out about 1 J/m² too low. So the least change is supported only for a change of metal. A single contact angle, fitted to all pairs, does better, at 0.60. Pairs that reacted in the laboratory were left out, though some are allowed here, such as Ti on MgO. The angle was not scored, and the height and the barrier are unchecked. Three pairs that were found later, on Y₂O₃ and BaTiO₃, were missed by 0.4 to 0.6 J/m², and leave those figures nearly as they are. Only 16 of the listed crystals were compared, so the rest are unchecked, as are films of Sb, Bi and compounds.", "properties": {"work of adhesion": {"bar": "missed, with an error in a change of 0.73 J/m² where at most 0.45 was allowed, and 73% of signs right where 80% were needed", "least_change_taken_as_resolved": "0.8 J/m²"}}, "failed": {"a work of adhesion's change between two substrates": "an error in a change of 0.68 J/m², against a bar of 0.45 and 0.60 for predicting no change"}}, "work_of_adhesion_J_per_m2": 0.4, "work_to_part_J_per_m2": 0.4, "work_to_part_before_sides_relax_J_per_m2": 0.42, "work_to_part_by_PET_MAD_J_per_m2": 0.15, "given_back_as_sides_relax_J_per_m2": {"film": 0.02, "ceramic": 0.01}, "contact_angle_degrees": 133, "metal_surface_energy_J_per_m2": 1.22, "ceramic_surface_energy_mean_of_both_faces_J_per_m2": 0.6, "first_layer_above_highest_ceramic_atom_angstrom": 2.98, "first_layer_to_nearest_ceramic_atom": {"Au–F": {"least_angstrom": 2.9, "mean_angstrom": 3.39, "film_atoms": 15, "film_atoms_near_the_least": 6, "near_means_within_angstrom": 0.35}, "Au–Ba": {"least_angstrom": 3.28, "mean_angstrom": 3.83, "film_atoms": 15, "film_atoms_near_the_least": 5, "near_means_within_angstrom": 0.35}}, "in_the_top_angstrom_of_a_cell_of_the_bare_face": "2 F and 1 Ba", "area_angstrom2": 107.4, "film_principal_strains": [0.0018, -0.0184], "angle_as_laid_between_film_shortest_in_plane_bond_and_face_shortest_repeat_degrees": 25.2, "k_mesh": [4, 2, 1], "electron_barrier_with_HSE06_edges_eV": 5.01, "ceramic_HSE06_gap_on_its_mesh_eV": 8.87, "barrier_range_over_the_middle_atoms_eV": 0.5, "barrier_definition": "The bulk's HSE06 conduction edge, lined up on the electrostatic potential at the slab's middle atoms, less the slab's r²SCAN+rVV10 Fermi level. The range is the span of those atoms' line-ups. That span is between single sites of a thin, relaxed slab, and isn't the mean's error. In 173 test designs the innermost atoms alone moved the mean by at most about 0.25 eV.", "bulk_HSE06_and_r2SCAN_edges_seconds_on_16_CPUs": 5, "structure_relaxed_by_PET_MAD": {"cell_angstrom": [[4.357, 6.162, 0.0], [-13.071, 6.162, 0.0], [0.0, 0.0, 27.98]], "elements": ["F", "F", "F", "F", "Ba", "Ba", "Ba", "Ba", "F", "F", "F", "F", "F", "F", "F", "F", "Ba", "Ba", "Ba", "Ba", "F", "F", "F", "F", "F", "F", "F", "F", "Ba", "Ba", "Ba", "Ba", "F", "F", "F", "F", "F", "F", "F", "F", "Ba", "Ba", "Ba", "Ba", "F", "F", "F", "F", "Au", "Au", "Au", "Au", "Au", "Au", "Au", "Au", "Au", "Au", "Au", "Au", "Au", "Au", "Au", "Au", "Au", "Au", "Au", "Au", "Au", "Au", "Au", "Au", "Au", "Au", "Au", "Au", "Au", "Au", "Au", "Au", "Au", "Au", "Au", "Au", "Au", "Au", "Au", "Au", "Au", "Au", "Au", "Au", "Au", "Au", "Au", "Au", "Au", "Au", "Au", "Au", "Au", "Au", "Au", "Au", "Au", "Au", "Au", "Au"], "positions_angstrom": [[-6.535, 7.587, 5.513], [-2.178, 7.587, 5.513], [-10.891, 7.587, 5.513], [-2.178, 1.425, 5.513], [-8.714, 6.162, 5.547], [-4.357, 6.162, 5.547], [4.356, 6.162, 5.547], [-0.001, 6.162, 5.547], [-6.533, 10.894, 5.5], [-6.533, 4.732, 5.5], [2.181, 4.732, 5.5], [-2.176, 4.732, 5.5], [-8.714, 10.783, 7.596], [-8.714, 4.621, 7.596], [-0.0, 4.621, 7.596], [-4.357, 4.621, 7.596], [-6.535, 9.242, 7.596], [-6.535, 3.081, 7.596], [2.178, 3.081, 7.596], [-2.178, 3.081, 7.596], [-8.714, 7.702, 7.596], [-4.357, 7.702, 7.596], [-0.0, 1.54, 7.596], [-0.0, 7.702, 7.596], [-6.524, 7.698, 9.795], [-2.175, 7.697, 9.809], [-10.894, 7.708, 9.797], [-2.184, 1.547, 9.816], [-8.713, 6.158, 9.871], [-4.358, 6.154, 9.891], [0.002, 0.003, 9.883], [0.001, 6.16, 9.898], [-6.539, 10.779, 9.796], [-6.525, 4.608, 9.805], [2.176, 4.622, 9.806], [-2.171, 4.611, 9.821], [-8.703, 10.7, 11.955], [-8.714, 4.51, 11.914], [0.006, 4.543, 12.005], [-4.365, 4.515, 11.98], [-6.536, 9.239, 11.868], [-2.188, 9.232, 11.88], [2.192, 3.085, 11.874], [-2.174, 3.078, 11.896], [-8.708, 7.799, 11.913], [-4.362, 7.768, 11.975], [0.018, 1.641, 11.956], [0.006, 7.775, 12.002], [-5.606, 12.995, 15.164], [-5.898, 15.88, 15.241], [-2.974, 11.784, 15.166], [-3.281, 14.639, 15.209], [-7.932, 11.354, 15.131], [-0.363, 10.552, 15.118], [-0.647, 13.422, 15.12], [-5.301, 10.14, 15.193], [2.238, 9.307, 15.268], [1.957, 12.186, 15.161], [-2.688, 8.898, 15.253], [4.846, 8.06, 15.137], [4.558, 10.947, 15.092], [-0.076, 7.658, 15.1], [2.525, 6.424, 15.16], [-6.266, 11.478, 17.653], [-6.555, 14.347, 17.661], [-3.641, 10.256, 17.676], [-3.938, 13.121, 17.663], [-4.224, 16.003, 17.671], [-1.011, 9.012, 17.646], [-1.316, 11.888, 17.632], [-1.602, 14.758, 17.654], [1.58, 7.775, 17.664], [1.291, 10.669, 17.669], [1.004, 13.53, 17.665], [4.192, 6.551, 17.64], [3.919, 9.428, 17.654], [3.619, 12.3, 17.623], [6.22, 11.076, 17.658], [-6.925, 9.962, 20.113], [-7.215, 12.838, 20.113], [-4.31, 8.73, 20.113], [-4.601, 11.605, 20.113], [-4.891, 14.481, 20.113], [-1.696, 7.498, 20.113], [-1.987, 10.373, 20.113], [-2.277, 13.248, 20.113], [0.918, 6.266, 20.113], [0.627, 9.141, 20.113], [0.337, 12.016, 20.113], [3.532, 5.033, 20.113], [3.241, 7.908, 20.113], [2.951, 10.784, 20.113], [5.565, 9.552, 20.113], [-5.569, 12.975, 22.48], [-5.86, 15.85, 22.48], [-2.955, 11.742, 22.48], [-3.246, 14.618, 22.48], [-7.893, 11.332, 22.48], [-0.341, 10.51, 22.48], [-0.631, 13.385, 22.48], [-5.279, 10.099, 22.48], [2.273, 9.278, 22.48], [1.983, 12.153, 22.48], [-2.665, 8.867, 22.48], [4.887, 8.045, 22.48], [4.597, 10.921, 22.48], [-0.05, 7.635, 22.48], [2.564, 6.402, 22.48]]}, "structure_relaxed_by_DFT": {"cell_angstrom": [[4.357, 6.162, 0.0], [-13.071, 6.162, 0.0], [0.0, 0.0, 27.98]], "elements": ["F", "F", "F", "F", "Ba", "Ba", "Ba", "Ba", "F", "F", "F", "F", "F", "F", "F", "F", "Ba", "Ba", "Ba", "Ba", "F", "F", "F", "F", "F", "F", "F", "F", "Ba", "Ba", "Ba", "Ba", "F", "F", "F", "F", "F", "F", "F", "F", "Ba", "Ba", "Ba", "Ba", "F", "F", "F", "F", "Au", "Au", "Au", "Au", "Au", "Au", "Au", "Au", "Au", "Au", "Au", "Au", "Au", "Au", "Au", "Au", "Au", "Au", "Au", "Au", "Au", "Au", "Au", "Au", "Au", "Au", "Au", "Au", "Au", "Au", "Au", "Au", "Au", "Au", "Au", "Au", "Au", "Au", "Au", "Au", "Au", "Au", "Au", "Au", "Au", "Au", "Au", "Au", "Au", "Au", "Au", "Au", "Au", "Au", "Au", "Au", "Au", "Au", "Au", "Au"], "positions_angstrom": [[-6.535, 7.587, 5.513], [-2.178, 7.587, 5.513], [-10.891, 7.587, 5.513], [-2.178, 1.425, 5.513], [-8.714, 6.162, 5.547], [-4.357, 6.162, 5.547], [4.356, 6.162, 5.547], [-0.001, 6.162, 5.547], [-6.533, 10.894, 5.5], [-6.533, 4.732, 5.5], [2.181, 4.732, 5.5], [-2.176, 4.732, 5.5], [-8.714, 10.783, 7.596], [-8.714, 4.621, 7.596], [0.0, 4.621, 7.596], [-4.357, 4.621, 7.596], [-6.535, 9.242, 7.596], [-6.535, 3.081, 7.596], [2.178, 3.081, 7.596], [-2.178, 3.081, 7.596], [-8.714, 7.702, 7.596], [-4.357, 7.702, 7.596], [0.0, 1.54, 7.596], [0.0, 7.702, 7.596], [-6.529, 7.693, 9.788], [-2.178, 7.692, 9.804], [-10.896, 7.702, 9.79], [-2.191, 1.542, 9.806], [-8.716, 6.162, 9.859], [-4.363, 6.156, 9.875], [0.001, 0.008, 9.866], [-0.001, 6.164, 9.884], [-6.543, 10.793, 9.784], [-6.532, 4.62, 9.796], [2.169, 4.635, 9.798], [-2.173, 4.626, 9.808], [-8.702, 10.725, 11.952], [-8.721, 4.529, 11.925], [0.006, 4.567, 12.021], [-4.372, 4.529, 11.981], [-6.543, 9.246, 11.836], [-2.199, 9.239, 11.849], [2.192, 3.086, 11.844], [-2.177, 3.083, 11.856], [-8.72, 7.788, 11.925], [-4.38, 7.757, 11.981], [0.008, 1.643, 11.954], [-0.004, 7.772, 12.021], [-5.574, 13.044, 14.976], [-5.861, 15.926, 15.099], [-2.947, 11.819, 14.985], [-3.251, 14.679, 15.061], [-7.895, 11.395, 14.953], [-0.334, 10.597, 14.951], [-0.624, 13.467, 14.938], [-5.27, 10.187, 15.03], [2.271, 9.352, 15.133], [1.985, 12.23, 14.993], [-2.663, 8.941, 15.118], [4.879, 8.1, 14.983], [4.592, 10.989, 14.916], [-0.048, 7.704, 14.922], [2.555, 6.468, 14.995], [-6.258, 11.501, 17.421], [-6.541, 14.36, 17.436], [-3.634, 10.281, 17.456], [-3.928, 13.135, 17.433], [-4.208, 16.023, 17.454], [-0.992, 9.03, 17.429], [-1.306, 11.909, 17.402], [-1.586, 14.774, 17.43], [1.589, 7.792, 17.438], [1.296, 10.696, 17.446], [1.012, 13.546, 17.439], [4.205, 6.565, 17.414], [3.938, 9.447, 17.44], [3.633, 12.32, 17.393], [6.225, 11.1, 17.433], [-6.945, 9.927, 19.82], [-7.236, 12.802, 19.82], [-4.331, 8.695, 19.82], [-4.622, 11.57, 19.82], [-4.912, 14.446, 19.82], [-1.717, 7.462, 19.82], [-2.007, 10.338, 19.82], [-2.298, 13.213, 19.82], [0.897, 6.23, 19.82], [0.607, 9.106, 19.82], [0.316, 11.981, 19.82], [3.511, 4.998, 19.82], [3.221, 7.873, 19.82], [2.93, 10.749, 19.82], [5.544, 9.516, 19.82], [-5.59, 12.939, 22.187], [-5.88, 15.815, 22.187], [-2.976, 11.707, 22.187], [-3.266, 14.582, 22.187], [-7.913, 11.296, 22.187], [-0.362, 10.475, 22.187], [-0.652, 13.35, 22.187], [-5.299, 10.064, 22.187], [2.253, 9.242, 22.187], [1.962, 12.118, 22.187], [-2.685, 8.832, 22.187], [4.867, 8.01, 22.187], [4.576, 10.886, 22.187], [-0.071, 7.599, 22.187], [2.543, 6.367, 22.187]]}, "run_times": ["search of a film's placings with PET-MAD (108 atoms): 62 s on 16 vCPUs (AMD EPYC).", "r²SCAN+rVV10 relaxation of a slab, 5 runs (48 to 108 atoms): 95 to 775 s each on 16 vCPUs (AMD EPYC, Intel Xeon).", "r²SCAN+rVV10 levels of a slab (108 atoms): 145 s on 16 vCPUs (AMD EPYC)."]}